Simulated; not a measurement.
{"film": "hydrogenated amorphous silicon nitride (SiN:H) with 20% H", "gas": "HF", "bond": "Si–H", "reaction": "Si–H + HF → Si–F + H₂", "method": "Plane-wave PAW DFT in VASP 6.6.1, at Γ, in fixed periodic cells with one molecule and no spin. The learned potential PET-MAD, with D3(BJ), proposed paths from each bond's roomiest sides, chose the bonds that DFT repeats, and chose the optimiser's steps. r²SCAN+rVV10 converged every minimum and saddle on its own forces at 400 eV, and relaxed down both sides of each saddle. Vibrations, and the energies that an outcome or a doubt quotes, are also at those settings. The other energies are single points at those structures, at 600 eV and with harder PAW datasets for most non-metals, in r²SCAN+rVV10, r²SCAN, rev-vdW-DF2 and PBE0-D3(BJ), of which the last three may prefer other structures. The top and the products were also tried as a triplet and with opposed spins, in r²SCAN+rVV10.", "cells": "The film is modelled by 5 periodic cells, with no surface, which were chosen from 12 for a low energy and a wide gap. Each was built from chosen groups, with no dangling bond, by Wooten, Winer and Weaire's bond switching on our own rough springs, at a chosen 2.5 g/cm³, so its chemistry is assumed, and a deposited film has more defects. The learned potential PET-MAD-S 1.6 then relaxed each, with or without a brief anneal, and kept whichever of 40 or more local disturbances lowered it, and r²SCAN+rVV10 relaxed it to zero stress. Relaxing them left one twofold N, in the fourth. This record uses 5 of them, with their atoms relaxed again in VASP.", "atoms_in_a_cell": {"Si": 44, "N": 62, "H": 26}, "check_against_measurements": "These reactions missed our check against the literature, which is thin, and covers only H₂O and H₂ at Si–O, Ge–O, Si–Si and Si–N. With zero-point energies, r²SCAN+rVV10's lowest energies of reaction were 0.5 to 1.6 eV under four measured enthalpies, in silica, a sodium silicate and amorphous silicon, with one sign right. That mean error of 1.1 eV, or 530% of their size, misses both our first mark of 35% and the looser 0.3 eV that replaced it. Looking afterwards, we found each measured value between our lowest and typical ones, so these quickly made cells' most strained bonds are probably weaker than those that such measurements see. Only two of three measured orders were right, as H₂ came out harder to free from silicon than from its nitride. Two barriers met their mark of 25% on average, which says little: H₂'s release from silicon was 36% too high, and SiO₂'s typical barrier for H₂O matched a value that a model only extrapolates from the growth of cracks.", "known_errors": "In 14 such reactions of small molecules, all four functionals put the top too low against CCSD(T), by 0.16 to 0.23 eV on average (12 to 18%). So their agreement doesn't bound the error, and a rate may be 10³ to 10⁴ times too high at 25 °C, though tunnelling would raise the true one. Their energies of reaction were 0.03 to 0.05 eV off (4 to 8%). At 26 bonds in films, none of them a sulphide or selenide, our second DFT code agreed in r²SCAN+rVV10 to about 0.01 eV (1 to 2%). So did a 2×2×2 mesh, but for In₂O₃ and silicon's Si–Si, where it was 0.05 to 0.08 eV higher (3 to 13%). The search can miss the molecule's lowest pose near a bond, which leaves a barrier too low. The rest is by the learned potential. In a cell twice as wide, tops moved by 0.05 eV on average (3%) and products by 0.08 eV (13%), mostly down. The choice of random bonds leaves a typical value unsure by about 0.2 eV (11% of a top, and 27% of an energy of reaction), and a lowest value depends on these cells' few most strained bonds. In eight cases of silicon's compounds with no metal, a search with twice the effort moved no lowest or median top or energy of reaction by over 0.07 eV (7% of their mean size).", "definitions": "The molecule H–Y splits across one of the film's bonds M–X, to give M–Y and X–H. Here M is Si, X is H, and Y is the molecule's F. Energies over the free gas include the strain of making room in a cell of fixed volume, which a surface would spare, and which can outweigh the bonds' own energies in a dense film or for a large molecule. The molecule reacts alone, inside the film. A second molecule, a surface, a charge or a radical can lower the barrier greatly. Other reactions, as where H goes to an atom that isn't bonded to M, weren't searched, and may be easier or end lower. These products too may lie lower once they have moved further apart. The top is the path's highest saddle, and the barrier counts from the lowest minimum found before it, which is usually the intact molecule near the bond or bound to M. Its way through the film to that minimum isn't included, and may be the slower step. The potential also proposed other forms of the molecule and of the products near the path's two ends, and the ways between those and the path weren't followed. The energy of reaction is that of the products' lowest form found, with the molecule that leaves taken to the gas. Where the film relaxed lower once the gas was taken away, energies count from that. Rates are for one bond, by harmonic transition-state theory, with no tunnelling or back reaction. Only the molecule, M, X and X's own H vibrate, none more softly than 60 cm⁻¹. A prefactor goes with the barrier as given, and so holds the zero-point term. The rate at 1 bar is the rate once there times the chance that a molecule is there, in equilibrium with an ideal gas, and free energies have each gas at 1 bar. The film needn't last at these temperatures.", "search": "The cells have 40 such bonds. The potential searched 40 at random. At the random ones it found a saddle at 35, the molecule splitting at another bond first at 4 and other bonds reacting too or instead at 1. Those counts aren't DFT's.", "summary_eV": {"the lowest top over the free gas": {"r²SCAN+rVV10": 0.41, "r²SCAN": 0.57, "rev-vdW-DF2": 0.54, "PBE0-D3(BJ)": 0.57}, "the barrier at the bond with the lowest top": {"r²SCAN+rVV10": 1.27, "r²SCAN": 1.3, "rev-vdW-DF2": 1.37, "PBE0-D3(BJ)": 1.37}, "the lowest energy of reaction": {"r²SCAN+rVV10": -1.69, "r²SCAN": -1.64, "rev-vdW-DF2": -1.56, "PBE0-D3(BJ)": -1.48}, "a typical top over the free gas": {"r²SCAN+rVV10": 1.25, "r²SCAN": 1.41, "rev-vdW-DF2": 1.24, "PBE0-D3(BJ)": 1.45, "note": "It's over 3 bonds."}, "a typical barrier": {"r²SCAN+rVV10": 1.81, "r²SCAN": 1.81, "rev-vdW-DF2": 1.68, "PBE0-D3(BJ)": 1.91, "note": "It's over 3 bonds."}, "a typical energy of reaction": {"r²SCAN+rVV10": -1.5, "r²SCAN": -1.45, "rev-vdW-DF2": -1.35, "PBE0-D3(BJ)": -1.27, "note": "It's over 3 bonds."}}, "methods_agree_on": {"the sign of the lowest energy of reaction": true, "the sign of a typical energy of reaction": true, "the order of the bonds' tops": true, "the order of their energies of reaction": true}, "bonds": [{"cell": 1, "atoms_M_and_X": [5, 107], "chosen_for": "being typical", "outcome": "The path has one saddle.", "over_the_free_gas_and_the_bare_film_eV": {"before the top": {"r²SCAN+rVV10": -0.79, "r²SCAN": -0.62, "rev-vdW-DF2": -0.71, "PBE0-D3(BJ)": -0.68}, "top": {"r²SCAN+rVV10": 1.18, "r²SCAN": 1.35, "rev-vdW-DF2": 1.15, "PBE0-D3(BJ)": 1.37}, "products": {"r²SCAN+rVV10": -1.5, "r²SCAN": -1.45, "rev-vdW-DF2": -1.35, "PBE0-D3(BJ)": -1.26}}, "barrier_eV": {"r²SCAN+rVV10": 1.97, "r²SCAN": 1.97, "rev-vdW-DF2": 1.87, "PBE0-D3(BJ)": 2.05}, "r²SCAN+rVV10": {"zero-point_energies_to_add_eV": {"before the top": 0.07, "top": -0.01, "products": -0.14}, "top's_imaginary_wavenumber_with_the_rest_of_the_film_held_per_cm": 573, "bare_film": {"M's_neighbours_Å": "H 1.47, N 1.74, N 1.75, N 1.77", "X's_neighbours_Å": "Si 1.47", "distances_Å": {"M–X": 1.47}, "Bader_charges": {"M": 2.98, "X": -0.66}, "gap_at_Γ_eV": {"r²SCAN+rVV10": 4.2, "PBE0-D3(BJ)": 6.01}}, "before the top": {"distances_Å": {"M–X": 1.47, "M–Y": 3.27, "Y–H": 0.99, "X–H": 2.62}, "Bader_charges": {"M": 2.98, "X": -0.65, "Y": -0.81, "H": 0.72}, "Y's_neighbours_Å": "H 0.99", "gap_at_Γ_eV": {"r²SCAN+rVV10": 4.21, "PBE0-D3(BJ)": 6.02}}, "top": {"distances_Å": {"M–X": 1.72, "M–Y": 2.18, "Y–H": 1.35, "X–H": 0.85}, "Bader_charges": {"M": 3.05, "X": -0.34, "Y": -0.79, "H": 0.28}, "gap_at_Γ_eV": {"r²SCAN+rVV10": 4.13, "PBE0-D3(BJ)": 5.89}}, "products": {"distances_Å": {"M–Y": 1.6}, "Bader_charges": {"M": 3.15, "Y": -0.87}, "Y's_neighbours_Å": "Si 1.60", "gap_at_Γ_eV": {"r²SCAN+rVV10": 4.22, "PBE0-D3(BJ)": 6.02}}, "atoms_about_M_at_the_top_Å": "Si(M) 0.00 0.00 0.00; N 0.39 -0.38 -1.63; H(X) -0.68 1.38 0.78; N -0.51 -1.37 0.93; N 1.48 0.62 0.69; H(H) -1.30 1.18 0.22; F(Y) -1.98 0.53 -0.75; H -0.31 0.77 2.27; Si 2.69 -0.61 0.54; H -0.14 2.64 -1.01; Si -1.20 -2.63 0.00; Si 0.67 -2.08 2.04; H -2.69 -1.11 -0.94; Si 1.79 2.02 1.78; N -2.54 -2.12 -0.92; N 0.58 3.16 1.40; Si 0.51 3.70 -0.22; H -3.32 2.64 -1.19", "rates": {"25 °C": {"log10_prefactor_per_s": 13.7, "log10_rate_once_there_per_s": -19.6, "log10_rate_at_1_bar_per_s": -19.6, "its_range_over_the_methods": [-21.0, -17.8], "free_energy_of_reaction_eV": -1.53}, "400 °C": {"log10_prefactor_per_s": 13.1, "log10_rate_once_there_per_s": -1.6, "log10_rate_at_1_bar_per_s": -3.0, "its_range_over_the_methods": [-4.5, -2.8], "free_energy_of_reaction_eV": -1.45}, "900 °C": {"log10_prefactor_per_s": 13.0, "log10_rate_once_there_per_s": 4.5, "log10_rate_at_1_bar_per_s": 0.8, "its_range_over_the_methods": [0.0, 0.9], "free_energy_of_reaction_eV": -1.36}}}}, {"cell": 2, "atoms_M_and_X": [25, 109], "chosen_for": "low products", "outcome": "The path has one saddle. The barrier counts from another minimum of the molecule's, which lies 0.36 eV under the path's start.", "over_the_free_gas_and_the_bare_film_eV": {"before the top": {"r²SCAN+rVV10": -0.16, "r²SCAN": 0.01, "rev-vdW-DF2": -0.07, "PBE0-D3(BJ)": -0.06}, "top": {"r²SCAN+rVV10": 0.85, "r²SCAN": 1.02, "rev-vdW-DF2": 0.89, "PBE0-D3(BJ)": 1.04}, "products": {"r²SCAN+rVV10": -1.69, "r²SCAN": -1.64, "rev-vdW-DF2": -1.56, "PBE0-D3(BJ)": -1.48}}, "barrier_eV": {"r²SCAN+rVV10": 1.02, "r²SCAN": 1.01, "rev-vdW-DF2": 0.95, "PBE0-D3(BJ)": 1.11}, "r²SCAN+rVV10": {"zero-point_energies_to_add_eV": {"before the top": 0.08, "top": -0.01, "products": -0.14}, "top's_imaginary_wavenumber_with_the_rest_of_the_film_held_per_cm": 441, "bare_film": {"M's_neighbours_Å": "H 1.49, N 1.69, N 1.79, N 1.79", "X's_neighbours_Å": "Si 1.49", "distances_Å": {"M–X": 1.49}, "Bader_charges": {"M": 3.0, "X": -0.69}, "gap_at_Γ_eV": {"r²SCAN+rVV10": 4.42, "PBE0-D3(BJ)": 6.19}}, "before the top": {"distances_Å": {"M–X": 1.48, "M–Y": 3.12, "Y–H": 0.99, "X–H": 2.46}, "Bader_charges": {"M": 3.0, "X": -0.67, "Y": -0.82, "H": 0.72}, "Y's_neighbours_Å": "H 0.99", "gap_at_Γ_eV": {"r²SCAN+rVV10": 4.36, "PBE0-D3(BJ)": 6.07}}, "top": {"distances_Å": {"M–X": 1.67, "M–Y": 2.25, "Y–H": 1.12, "X–H": 1.02}, "Bader_charges": {"M": 3.03, "X": -0.55, "Y": -0.76, "H": 0.51}, "gap_at_Γ_eV": {"r²SCAN+rVV10": 4.35, "PBE0-D3(BJ)": 6.09}}, "products": {"distances_Å": {"M–Y": 1.63}, "Bader_charges": {"M": 3.15, "Y": -0.88}, "Y's_neighbours_Å": "Si 1.63", "gap_at_Γ_eV": {"r²SCAN+rVV10": 4.34, "PBE0-D3(BJ)": 6.11}}, "atoms_about_M_at_the_top_Å": "Si(M) 0.00 0.00 0.00; H(X) -1.26 0.31 1.05; N 0.59 -0.38 -1.56; N 0.30 -1.40 1.03; N 0.34 1.74 0.04; H(H) -1.87 0.13 0.25; F(Y) -2.10 -0.12 -0.81; H -0.24 -1.27 1.89; H -0.10 -0.93 -2.12; H 0.27 2.17 0.97; H -3.33 2.27 0.21; H -2.80 -0.01 3.00; H -3.86 -0.94 1.46; H -4.14 -0.18 -1.04; N -4.99 0.06 -1.53", "rates": {"25 °C": {"log10_prefactor_per_s": 14.6, "log10_rate_once_there_per_s": -2.6, "log10_rate_at_1_bar_per_s": -8.1, "its_range_over_the_methods": [-11.3, -8.1], "free_energy_of_reaction_eV": -1.72}, "400 °C": {"log10_prefactor_per_s": 13.9, "log10_rate_once_there_per_s": 6.3, "log10_rate_at_1_bar_per_s": -0.3, "its_range_over_the_methods": [-1.7, -0.3], "free_energy_of_reaction_eV": -1.64}, "900 °C": {"log10_prefactor_per_s": 13.7, "log10_rate_once_there_per_s": 9.3, "log10_rate_at_1_bar_per_s": 2.4, "its_range_over_the_methods": [1.6, 2.4], "free_energy_of_reaction_eV": -1.56}}}}, {"cell": 4, "atoms_M_and_X": [13, 113], "chosen_for": "being typical", "outcome": "The path has one saddle.", "over_the_free_gas_and_the_bare_film_eV": {"before the top": {"r²SCAN+rVV10": -0.18, "r²SCAN": -0.02, "rev-vdW-DF2": 0.03, "PBE0-D3(BJ)": -0.1}, "top": {"r²SCAN+rVV10": 1.2, "r²SCAN": 1.38, "rev-vdW-DF2": 1.23, "PBE0-D3(BJ)": 1.42}, "products": {"r²SCAN+rVV10": -1.42, "r²SCAN": -1.37, "rev-vdW-DF2": -1.26, "PBE0-D3(BJ)": -1.2}}, "barrier_eV": {"r²SCAN+rVV10": 1.37, "r²SCAN": 1.4, "rev-vdW-DF2": 1.2, "PBE0-D3(BJ)": 1.52}, "r²SCAN+rVV10": {"zero-point_energies_to_add_eV": {"before the top": 0.08, "top": -0.02, "products": -0.14}, "top's_imaginary_wavenumber_with_the_rest_of_the_film_held_per_cm": 707, "bare_film": {"M's_neighbours_Å": "H 1.47, N 1.72, N 1.75, N 1.85", "X's_neighbours_Å": "Si 1.47", "distances_Å": {"M–X": 1.47}, "Bader_charges": {"M": 2.96, "X": -0.66}, "gap_at_Γ_eV": {"r²SCAN+rVV10": 4.0, "PBE0-D3(BJ)": 5.73}}, "before the top": {"distances_Å": {"M–X": 1.45, "M–Y": 3.18, "Y–H": 1.01, "X–H": 2.2}, "Bader_charges": {"M": 2.95, "X": -0.63, "Y": -0.81, "H": 0.69}, "Y's_neighbours_Å": "H 1.01", "other_bonds_changed": {"made": {"Si–N": 1}}, "gap_at_Γ_eV": {"r²SCAN+rVV10": 4.01, "PBE0-D3(BJ)": 5.78}}, "top": {"distances_Å": {"M–X": 1.63, "M–Y": 2.14, "Y–H": 1.14, "X–H": 1.01}, "Bader_charges": {"M": 3.01, "X": -0.54, "Y": -0.77, "H": 0.51}, "gap_at_Γ_eV": {"r²SCAN+rVV10": 3.94, "PBE0-D3(BJ)": 5.65}}, "products": {"distances_Å": {"M–Y": 1.59}, "Bader_charges": {"M": 3.12, "Y": -0.87}, "Y's_neighbours_Å": "Si 1.59", "gap_at_Γ_eV": {"r²SCAN+rVV10": 4.0, "PBE0-D3(BJ)": 5.73}}, "atoms_about_M_at_the_top_Å": "Si(M) 0.00 0.00 0.00; H(X) 0.99 -0.85 0.97; N -0.44 1.16 1.18; N 1.29 0.33 -1.13; H(H) 0.31 -1.59 0.88; N -1.57 -0.08 -1.03; F(Y) -0.69 -1.97 0.47; N -0.23 2.47 -1.08; Si -1.65 1.63 -1.67; Si -0.22 2.83 0.58; Si -1.98 0.82 2.00; Si 1.30 1.97 -1.76; H 1.44 -2.85 0.08; H -0.82 -3.25 -1.03; N -2.12 -0.76 2.80; N -3.64 -1.81 0.61; H -0.15 -3.03 2.91; N -0.97 -3.67 -1.94", "rates": {"25 °C": {"log10_prefactor_per_s": 14.5, "log10_rate_once_there_per_s": -8.7, "log10_rate_at_1_bar_per_s": -14.1, "its_range_over_the_methods": [-17.8, -14.1], "free_energy_of_reaction_eV": -1.45}, "400 °C": {"log10_prefactor_per_s": 13.8, "log10_rate_once_there_per_s": 3.5, "log10_rate_at_1_bar_per_s": -3.2, "its_range_over_the_methods": [-4.8, -3.2], "free_energy_of_reaction_eV": -1.37}, "900 °C": {"log10_prefactor_per_s": 13.6, "log10_rate_once_there_per_s": 7.7, "log10_rate_at_1_bar_per_s": 0.7, "its_range_over_the_methods": [-0.3, 0.7], "free_energy_of_reaction_eV": -1.29}}}}, {"cell": 4, "atoms_M_and_X": [25, 108], "chosen_for": "a low top", "outcome": "The path has one saddle. The barrier counts from another minimum of the molecule's, which lies 0.35 eV under the path's start.", "over_the_free_gas_and_the_bare_film_eV": {"before the top": {"r²SCAN+rVV10": -0.87, "r²SCAN": -0.73, "rev-vdW-DF2": -0.83, "PBE0-D3(BJ)": -0.8}, "top": {"r²SCAN+rVV10": 0.41, "r²SCAN": 0.57, "rev-vdW-DF2": 0.54, "PBE0-D3(BJ)": 0.57}, "products": {"r²SCAN+rVV10": -1.57, "r²SCAN": -1.52, "rev-vdW-DF2": -1.41, "PBE0-D3(BJ)": -1.35}}, "barrier_eV": {"r²SCAN+rVV10": 1.27, "r²SCAN": 1.3, "rev-vdW-DF2": 1.37, "PBE0-D3(BJ)": 1.37}, "r²SCAN+rVV10": {"zero-point_energies_to_add_eV": {"before the top": 0.05, "top": 0.0, "products": -0.14}, "top's_imaginary_wavenumber_with_the_rest_of_the_film_held_per_cm": 403, "bare_film": {"M's_neighbours_Å": "H 1.48, N 1.69, N 1.72, N 1.78", "X's_neighbours_Å": "Si 1.48", "distances_Å": {"M–X": 1.48}, "Bader_charges": {"M": 3.0, "X": -0.68}, "gap_at_Γ_eV": {"r²SCAN+rVV10": 4.0, "PBE0-D3(BJ)": 5.73}}, "before the top": {"distances_Å": {"M–X": 1.48, "M–Y": 5.08, "Y–H": 1.01, "X–H": 3.84}, "Bader_charges": {"M": 3.0, "X": -0.68, "Y": -0.8, "H": 0.7}, "Y's_neighbours_Å": "H 1.01", "gap_at_Γ_eV": {"r²SCAN+rVV10": 4.17, "PBE0-D3(BJ)": 5.88}}, "top": {"distances_Å": {"M–X": 1.66, "M–Y": 2.47, "Y–H": 1.26, "X–H": 0.93}, "Bader_charges": {"M": 3.04, "X": -0.48, "Y": -0.79, "H": 0.42}, "other_bonds_changed": {"made": {"Si–F(Y)": 1, "Si–N": 1}}, "gap_at_Γ_eV": {"r²SCAN+rVV10": 4.04, "PBE0-D3(BJ)": 5.82}}, "products": {"distances_Å": {"M–Y": 1.62}, "Bader_charges": {"M": 3.15, "Y": -0.88}, "Y's_neighbours_Å": "Si 1.62", "gap_at_Γ_eV": {"r²SCAN+rVV10": 4.02, "PBE0-D3(BJ)": 5.78}}, "atoms_about_M_at_the_top_Å": "Si(M) 0.00 0.00 0.00; N 0.01 0.49 -1.58; H(X) -1.31 0.63 0.79; N 1.16 0.99 0.73; N -0.06 -1.68 0.45; H(H) -1.84 0.14 0.21; H -0.69 -0.05 -2.10; F(Y) -2.28 -0.69 -0.63; Si 1.69 0.62 2.28; Si 1.28 -2.17 1.61; Si -1.64 -2.56 0.09; N -0.85 2.82 2.12; N -1.33 -0.92 -3.43; N -2.08 -3.08 -1.58; N -3.22 -2.29 1.05; H -3.26 0.47 2.75; H -4.07 -0.89 -2.27", "rates": {"25 °C": {"log10_prefactor_per_s": 12.9, "log10_rate_once_there_per_s": -8.7, "log10_rate_at_1_bar_per_s": -8.7, "its_range_over_the_methods": [-10.4, -8.7], "free_energy_of_reaction_eV": -1.61}, "400 °C": {"log10_prefactor_per_s": 12.4, "log10_rate_once_there_per_s": 2.9, "log10_rate_at_1_bar_per_s": 2.2, "its_range_over_the_methods": [1.1, 2.2], "free_energy_of_reaction_eV": -1.52}, "900 °C": {"log10_prefactor_per_s": 12.3, "log10_rate_once_there_per_s": 6.9, "log10_rate_at_1_bar_per_s": 3.7, "its_range_over_the_methods": [3.0, 3.7], "free_energy_of_reaction_eV": -1.44}}}}, {"cell": 4, "atoms_M_and_X": [33, 109], "chosen_for": "a low top", "outcome": "The path has 2 saddles. The barrier counts from another minimum of the molecule's, which lies 0.28 eV under the path's start.", "over_the_free_gas_and_the_bare_film_eV": {"before the top": {"r²SCAN+rVV10": -0.93, "r²SCAN": -0.78, "rev-vdW-DF2": -0.89, "PBE0-D3(BJ)": -0.85}, "top": {"r²SCAN+rVV10": 0.86, "r²SCAN": 1.01, "rev-vdW-DF2": 0.7, "PBE0-D3(BJ)": 1.08}, "products": {"r²SCAN+rVV10": -1.54, "r²SCAN": -1.49, "rev-vdW-DF2": -1.39, "PBE0-D3(BJ)": -1.3}}, "barrier_eV": {"r²SCAN+rVV10": 1.79, "r²SCAN": 1.79, "rev-vdW-DF2": 1.59, "PBE0-D3(BJ)": 1.93}, "r²SCAN+rVV10": {"zero-point_energies_to_add_eV": {"before the top": 0.05, "top": -0.07, "products": -0.15}, "top's_imaginary_wavenumber_with_the_rest_of_the_film_held_per_cm": 186, "each_step's_start,_saddle_and_end_over_the_path's_start,_at_the_search's_settings,_eV": [[0.0, 1.47, 0.89], [0.89, 0.96, -1.04]], "bare_film": {"M's_neighbours_Å": "H 1.48, N 1.71, N 1.76, N 1.79", "X's_neighbours_Å": "Si 1.48", "distances_Å": {"M–X": 1.48}, "Bader_charges": {"M": 2.99, "X": -0.68}, "gap_at_Γ_eV": {"r²SCAN+rVV10": 4.0, "PBE0-D3(BJ)": 5.73}}, "before the top": {"distances_Å": {"M–X": 1.48, "M–Y": 4.11, "Y–H": 1.0, "X–H": 3.54}, "Bader_charges": {"M": 2.99, "X": -0.67, "Y": -0.8, "H": 0.7}, "Y's_neighbours_Å": "H 1.00", "gap_at_Γ_eV": {"r²SCAN+rVV10": 4.17, "PBE0-D3(BJ)": 5.93}}, "top": {"distances_Å": {"M–X": 1.98, "M–Y": 3.62, "Y–H": 1.59, "X–H": 0.8}, "Bader_charges": {"M": 2.96, "X": -0.29, "Y": -0.76, "H": 0.28}, "other_bonds_changed": {"made": {"Si(M)–N": 1}}, "gap_at_Γ_eV": {"r²SCAN+rVV10": 3.61, "PBE0-D3(BJ)": 5.27}}, "products": {"distances_Å": {"M–Y": 1.64}, "Bader_charges": {"M": 3.13, "Y": -0.87}, "Y's_neighbours_Å": "Si 1.64", "gap_at_Γ_eV": {"r²SCAN+rVV10": 4.0, "PBE0-D3(BJ)": 5.72}}, "atoms_about_M_at_the_top_Å": "Si(M) 0.00 0.00 0.00; N 1.56 -0.29 0.70; N -1.03 -0.55 1.29; N -0.82 1.39 -0.67; H(X) -0.60 -1.78 -0.63; N 1.14 -0.21 -1.86; H(H) -0.41 -2.01 -1.38; Si 2.45 -0.50 -0.83; H 0.78 -1.23 -2.32; Si -2.69 -0.41 0.83; Si 0.20 2.55 -1.51; N -3.06 -0.20 -0.82; H 0.15 -2.85 1.41; F(Y) 0.25 -2.27 -2.80; H -2.55 -3.01 -0.74; H 0.89 -1.23 -4.26; N 1.35 -0.38 -4.61", "rates": {"25 °C": {"log10_prefactor_per_s": 14.3, "log10_rate_once_there_per_s": -16.0, "log10_rate_at_1_bar_per_s": -16.0, "its_range_over_the_methods": [-18.3, -12.6], "free_energy_of_reaction_eV": -1.58}, "400 °C": {"log10_prefactor_per_s": 13.6, "log10_rate_once_there_per_s": 0.1, "log10_rate_at_1_bar_per_s": -0.2, "its_range_over_the_methods": [-1.7, 1.1], "free_energy_of_reaction_eV": -1.49}, "900 °C": {"log10_prefactor_per_s": 13.4, "log10_rate_once_there_per_s": 5.7, "log10_rate_at_1_bar_per_s": 2.8, "its_range_over_the_methods": [1.9, 3.5], "free_energy_of_reaction_eV": -1.41}}}, "doubts": ["Some of these results are doubtful; see the notes after them."], "notes_on_the_results": {"doubts": ["The path's stretches weren't all joined by saddles' own descents, so it may have a further hump."]}}, {"cell": 5, "atoms_M_and_X": [25, 113], "chosen_for": "being typical", "outcome": "The path has one saddle. The barrier counts from another minimum of the molecule's, which lies 0.25 eV under the path's start. That minimum was found close by in another search, which may not be among these runs.", "over_the_free_gas_and_the_bare_film_eV": {"before the top": {"r²SCAN+rVV10": -0.7, "r²SCAN": -0.54, "rev-vdW-DF2": -0.65, "PBE0-D3(BJ)": -0.6}, "top": {"r²SCAN+rVV10": 1.37, "r²SCAN": 1.52, "rev-vdW-DF2": 1.32, "PBE0-D3(BJ)": 1.55}, "products": {"r²SCAN+rVV10": -1.58, "r²SCAN": -1.53, "rev-vdW-DF2": -1.45, "PBE0-D3(BJ)": -1.35}}, "barrier_eV": {"r²SCAN+rVV10": 2.07, "r²SCAN": 2.06, "rev-vdW-DF2": 1.97, "PBE0-D3(BJ)": 2.15}, "r²SCAN+rVV10": {"zero-point_energies_to_add_eV": {"before the top": 0.06, "top": -0.05, "products": -0.15}, "top's_imaginary_wavenumber_with_the_rest_of_the_film_held_per_cm": 762, "bare_film": {"M's_neighbours_Å": "H 1.49, N 1.68, N 1.76, N 1.79", "X's_neighbours_Å": "Si 1.49", "distances_Å": {"M–X": 1.49}, "Bader_charges": {"M": 2.99, "X": -0.69}, "gap_at_Γ_eV": {"r²SCAN+rVV10": 3.54, "PBE0-D3(BJ)": 5.2}}, "before the top": {"distances_Å": {"M–X": 1.49, "M–Y": 3.66, "Y–H": 0.98, "X–H": 3.11}, "Bader_charges": {"M": 2.98, "X": -0.68, "Y": -0.81, "H": 0.73}, "Y's_neighbours_Å": "H 0.98", "gap_at_Γ_eV": {"r²SCAN+rVV10": 3.53, "PBE0-D3(BJ)": 5.2}}, "top": {"distances_Å": {"M–X": 1.78, "M–Y": 2.08, "Y–H": 1.31, "X–H": 0.89}, "Bader_charges": {"M": 3.04, "X": -0.42, "Y": -0.79, "H": 0.36}, "gap_at_Γ_eV": {"r²SCAN+rVV10": 3.35, "PBE0-D3(BJ)": 5.03}}, "products": {"distances_Å": {"M–Y": 1.63}, "Bader_charges": {"M": 3.13, "Y": -0.87}, "Y's_neighbours_Å": "Si 1.63", "gap_at_Γ_eV": {"r²SCAN+rVV10": 3.52, "PBE0-D3(BJ)": 5.19}}, "atoms_about_M_at_the_top_Å": "Si(M) 0.00 0.00 0.00; N 1.54 0.64 0.09; N -1.31 0.69 0.98; H(X) 0.10 -1.77 -0.17; N -0.39 -0.08 -1.74; H(H) 0.32 -1.69 0.69; F(Y) 0.49 -0.97 1.77; H 1.98 0.49 -0.84; Si -2.06 -0.70 -1.78; Si -2.38 -0.63 1.42; N -2.62 -1.36 -0.19; Si 1.82 2.33 0.26; H 2.88 -0.56 1.00; H -1.80 -1.66 2.29; H 1.90 0.59 3.01; H 0.49 -3.73 -1.06; H 2.72 -3.40 0.33; N 1.30 -4.05 -1.60", "rates": {"25 °C": {"log10_prefactor_per_s": 14.2, "log10_rate_once_there_per_s": -20.8, "log10_rate_at_1_bar_per_s": -20.8, "its_range_over_the_methods": [-22.2, -19.1], "free_energy_of_reaction_eV": -1.62}, "400 °C": {"log10_prefactor_per_s": 13.3, "log10_rate_once_there_per_s": -2.2, "log10_rate_at_1_bar_per_s": -4.0, "its_range_over_the_methods": [-5.4, -3.7], "free_energy_of_reaction_eV": -1.54}, "900 °C": {"log10_prefactor_per_s": 13.1, "log10_rate_once_there_per_s": 4.2, "log10_rate_at_1_bar_per_s": 0.4, "its_range_over_the_methods": [-0.4, 0.6], "free_energy_of_reaction_eV": -1.46}}}}], "run_times": ["r²SCAN+rVV10 relaxation of the film alone, in VASP, 5 runs (132 atoms): 137 to 334 s each on 16 vCPUs (AMD EPYC, Intel Xeon).", "a search for the reaction's paths with the learned potential PET-MAD and D3(BJ), 5 runs (134 atoms): 1,984 to 5,718 s each on 8 vCPUs (AMD EPYC).", "r²SCAN+rVV10 search for the saddle and its two sides, in VASP, with the learned potential PET-MAD choosing the steps, 6 runs (134 atoms): 1,198 to 4,016 s each on 16 vCPUs (AMD EPYC, Intel Xeon).", "r²SCAN+rVV10 relaxation of the products, in VASP, with the learned potential PET-MAD choosing the steps, 12 runs (132 atoms): 163 to 1,061 s each on 16 vCPUs (AMD EPYC, Intel Xeon).", "single points in r²SCAN+rVV10, then rev-vdW-DF2, then r²SCAN, then PBE0-D3(BJ), in VASP, 24 runs (2 to 134 atoms): 162 to 1,684 s each on 16 vCPUs (AMD EPYC, Intel Xeon).", "r²SCAN+rVV10 vibrations of the reacting atoms, by finite differences, in VASP, 24 runs (132 to 134 atoms): 500 to 2,166 s each on 16 vCPUs (AMD EPYC, Intel Xeon).", "r²SCAN+rVV10 single points with no spin, opposed spins and as a triplet, in VASP, 12 runs (132 to 134 atoms): 482 to 1,757 s each on 16 vCPUs (AMD EPYC, Intel Xeon).", "r²SCAN+rVV10 relaxation of the film once the gas is taken out, in VASP, with the learned potential PET-MAD choosing the steps, 6 runs (132 atoms): 191 to 368 s each on 16 vCPUs (AMD EPYC, Intel Xeon).", "r²SCAN+rVV10 relaxation and vibrations of the free gas, in VASP, 2 runs (2 atoms): 198 to 341 s each on 16 vCPUs (AMD EPYC, Intel Xeon)."]}